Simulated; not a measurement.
{"formula": "Ba2AuZn4Al3", "space_group": "P-4m2", "property": "orbital make-up of the electronic states", "method": {"name": "r²SCAN, with Löwdin's projections of the states", "program": "our DFT code", "known_error": "In our tests on 61 crystals, our DFT code and VASP agreed within 0.05 eV on a centre and 1 point on a share nine times in ten, but another choice of orbitals often changes a share by 10 to 60% of itself, and typically moves a centre by 0.1 eV, or by 0.3 for an early metal's d and 0.7 for a metal's p."}, "notes": ["Our DFT code projects the states on free atoms' orbitals, made orthogonal by Löwdin's method, and our own script averages over energy, so counts and shares are approximate.", "A shell's centre is the mean energy of the middle 80% of its filled states, over all its element's atoms, and its marks are the means around their 10% and 90% points. Its count includes its share of the bonds, so a formally empty shell has one too.", "In our tests against measurement (in arXiv:1505.05245 and arXiv:2007.11150), r²SCAN put the d states of Zn and Cd 1.6 to 3.2 eV too high.", "Energies are from the Fermi level, and states are counted down to −12 eV, or −17 for Ba 5p, Zn 3d and Al 3p. A shell may have gaps between its marks, so its centre is a mean and needn't be a level. Weight in a distant band can pull a mark far out, and the centre too.", "Densities of states are of both spins, and are converged to about 5%, except beside narrow peaks and in dips. Those at the Fermi level are averaged over about 0.1 eV, so beside a steep edge they take in its tail.", "The rest of the states lies in shells that aren't named, such as most elements' outer s, or in no orbital, as between the atoms. Most metals' empty p shells aren't projected on, so their neighbours' counts and shares take in part of that weight.", "The empty d shell of Ba is projected on for the shares, and not for the counts.", "The d shell of Ba is wide enough to take in part of the neighbours' states, so its weight at the Fermi level can be too high.", "These states are calculated without spin–orbit coupling, which would split Au 5d and Ba 5p."], "values": {"filled_shells": {"Ba 5p": {"electrons_per_atom": 6.0, "centre_eV": -13.36, "lower_mark_eV": -13.5, "upper_mark_eV": -12.6}, "Au 5d": {"electrons_per_atom": 9.8, "centre_eV": -4.7, "lower_mark_eV": -6.0, "upper_mark_eV": -3.6}, "Zn 3d": {"electrons_per_atom": 10.0, "centre_eV": -7.34, "lower_mark_eV": -7.6, "upper_mark_eV": -7.1}, "Al 3p": {"electrons_per_atom": 3.2, "centre_eV": -2.07, "lower_mark_eV": -6.6, "upper_mark_eV": -0.3}}, "states_at_the_fermi_level_per_eV_per_atom": 0.42, "mean_states_per_eV_per_atom_in_ranges_from_the_fermi_level": {"−1.5 to 0 eV": 0.5, "−0.3 to 0 eV": 0.5, "0 to 0.3 eV": 0.41, "0 to 1.5 eV": 0.36}, "shares_at_the_fermi_level_percent": {"Al 3p": 44, "Ba 5d": 32, "Au 5d": 2, "Zn 3d": 1, "the rest": 21}, "states_at_the_fermi_level_per_eV_per_atom_of_its_element": {"Ba 5d": 0.67, "Au 5d": 0.073, "Zn 3d": 0.011, "Al 3p": 0.61}}, "structure": {"cell": {"a": 4.573, "c": 10.793}, "sites": [["Ba", "2g", 0, 0.5, 0.2496], ["Au", "1a", 0, 0, 0], ["Zn", "1c", 0.5, 0.5, 0.5], ["Zn", "1d", 0, 0, 0.5], ["Zn", "2g", 0, 0.5, 0.8739], ["Al", "1b", 0.5, 0.5, 0], ["Al", "2g", 0, 0.5, 0.6232]], "relaxed_in": "r²SCAN", "starting_structure": "a calculated one from the Alexandria database"}, "ground_state": {"method": "r²SCAN", "program": "our DFT code", "energy_above_hull_meV_per_atom": 96, "magnetic_order": "none"}, "notes_on_the_results": {"notes": ["Within 1.5 eV of the Fermi level the density of states, per eV and atom and averaged over about 0.1 eV, is highest (0.66) at −0.65 eV. It stays above half of that from −1.83 to +0.83 eV, which reaches beyond those 1.5 eV. Within 1.5 eV of the Fermi level it is lowest (0.23) at +1.40 eV."]}, "run_times": {"this_property": ["Our DFT code, r²SCAN single point with density of states, 2 runs (10 atoms, 256 k-points, 1,176-point k-mesh for the density of states): 18 to 35 s each on 16 vCPUs.", "Of these, the runs added for the analysis of the shells (methods run: r²SCAN) used 9.3 vCPU-minutes.", "Of these, the runs added for the analysis of the Fermi level (methods run: r²SCAN) used 4.8 vCPU-minutes.", "A calculation may also rest on runs that weren't added for it."]}}